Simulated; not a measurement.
{"formula": "LaRhIrAs2", "space_group": "P4/nmm", "property": "Mössbauer parameters", "of": {"nucleus": "193Ir"}, "method": {"name": "r²SCAN", "program": "dft", "known_error": "These runs use the DFT code's usual PAW data, as the ground state did."}, "notes": ["The hyperfine field rests on the calculated magnetic order, leaves out its orbital and dipolar parts, which can be as large, and isn't given as a value. It has hardly been tested at this nucleus, and may be several times off.", "Spin–orbit coupling is left out, which can move the gradients at and beside Ir. In our tests it moved some heavy elements' by next to nothing, and Bi's in Bi₂Se₃ by over half.", "The gradients are those of the magnetic state, whose order, uneven filling of the orbitals or slight distortion can give a site a gradient or an asymmetry that the structure's symmetry forbids.", "The remaining notes are on the crystal's structure and ground state.", "The magnetic orders were compared without spin–orbit coupling, which is strong on Rh, and can change which is lowest."], "caution": "The crystal's structure or ground state is in some doubt; see the notes after the results.", "structure": {"origin_choice": 2, "cell": {"a": 4.379, "c": 9.793}, "sites": [["La", "2c", 0.25, 0.25, 0.2555], ["Rh", "2a", 0.75, 0.25, 0], ["Ir", "2c", 0.25, 0.25, 0.6141], ["As", "2b", 0.75, 0.25, 0.5], ["As", "2c", 0.25, 0.25, 0.8673]], "relaxed_in": "r²SCAN", "starting_structure": "a calculated one from the Open Quantum Materials Database"}, "values": {"sites": {"Ir": {"isomer_shift_mm_per_s": 0.18, "quadrupole_splitting_mm_per_s": -0.74, "Vzz_1e21_V_per_m2": -4.81, "asymmetry": 0, "Vzz_axis": "along c (towards a neighbouring As)", "contact_hyperfine_field_T": null}}}, "ground_state": {"method": "r²SCAN", "program": "dft", "energy_above_hull_meV_per_atom": 0, "magnetic_order": "antiferromagnetic", "kind_of_order_is_decided_in_this_method": false}, "notes_on_the_results": {"notes": ["The parameters are for atoms at rest. Velocities are for the γ ray of 73 keV. The splitting has the sign of eQVzz, for the ground level's tabulated quadrupole moment Q of +751 mb (Stone, IAEA, INDC(NDS)-0833, 2021).", "At Ir the calculation gives a contact hyperfine field of size 0.9 T.", "By Löwdin's projections in the DFT code, Ir's d orbitals hold 8.07 electrons, and dxy + dx²−y² − (dxz + dyz)/2 − dz² is −0.15, with z along the axis of Vzz. These counts move charge from anions to cations, so they compare only between sites with like neighbours, and to about 0.03 electron. A positive imbalance makes Vzz more positive, but uneven p orbitals, which aren't counted, often outweigh it.", "The isomer shift is against Ir metal, from the density at the nucleus by a straight line that is fitted to the measured shifts of 7 sites. So few sites make the known error itself unsure, and five of them are complex ions, which we calculated in salts of our own choice.", "The remaining notes are on the crystal's structure and ground state.", "The magnetic order is undecided, since the lowest states are too close to rank with confidence. DFT often gives a metal weak moments that the real one lacks, so this one's may not be real."]}, "run_times": {"this_property": ["r²SCAN single point with electric field gradients (20 atoms, 484 k-points, spin-polarised): 63 s on 16 vCPUs (Intel Xeon).", "r²SCAN single point with electric field gradients on a coarser k-mesh as a check (20 atoms, 256 k-points, spin-polarised): 3.5 min on 4 vCPUs (Intel Xeon).", "r²SCAN single point (20 atoms, 256 k-points, spin-polarised): 37 s on 16 vCPUs (AMD EPYC).", "Together these used 41 vCPU-minutes."]}}